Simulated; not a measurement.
{"formula": "Y5ScN6", "space_group": "C2/m", "property": "point defect", "of": {"defect": "Zr on Sc's site"}, "method": {"name": "HSE06 supercell at one k-point, with the atoms held where r²SCAN left them after a search in PBEsol, and corrected for its size", "program": "VASP 6.6.1, with our DFT code for the band gap and the permittivities, and pydefect 0.10.1 for the correction"}, "notes": ["Charges from +1 to −1 were calculated, in a supercell of 60 atoms whose images lie 9.7 Å apart. There, at one mean-value k-point, away from Γ, VASP relaxed ten defect structures with PBEsol, and then, with r²SCAN, the best at each charge that the defect held. A relaxation stops, often at its first step in the second functional, once it is predicted to gain under 4 meV more in the first or 8 meV in the second, and that gain is counted. One that runs out of steps may have up to 50 meV left. The size correction (after Kumagai and Oba) uses a static permittivity of 94 to 135 by axis.", "Only the nearest neighbours are listed, so longer bonds may be left out.", "A shallow level's depth isn't the hybrid's own, since the model takes its mass and permittivity from the study in r²SCAN."], "caution": "Some of these results are doubtful; see the notes after them.", "values": {"host_band_gap_eV": 1.07, "stable_charges": [1, 0], "transition_levels": [{"charges": "+1/0", "above_valence_band_eV": 1.07, "below_conduction_band_eV": 0.0, "kind": "shallow donor"}]}, "structure": {"cell": {"a": 5.923, "b": 10.26, "c": 5.92, "beta": 109.47}, "sites": [["Y", "2a", 0, 0, 0], ["Y", "4g", 0, 0.335, 0], ["Y", "4h", 0, 0.1669, 0.5], ["Sc", "2d", 0, 0.5, 0.5], ["N", "4i", 0.2568, 0, 0.7452], ["N", "8j", 0.2443, 0.3375, 0.7455]], "relaxed_in": "r²SCAN", "starting_structure": "a calculated one from the Alexandria database"}, "ground_state": {"method": "r²SCAN", "program": "our DFT code", "energy_above_hull_meV_per_atom": 35, "magnetic_order": "none"}, "notes_on_the_results": {"notes": ["VASP then ran HSE06 on two of the defect's structures and on the perfect cell, with the atoms held. Those are the states that were stable in r²SCAN or might become so, with any other spin that lay lowest in PBEsol but that neither of the two could hold, and the hybrid hasn't tested any other charge. The valence-band top is the perfect cell's highest level, moved by r²SCAN's step from its k-point to the true top, and the gap of 1.1 eV is HSE06's by our DFT code.", "As the Fermi level rises through the gap, the defect's charge goes from +1 to 0. (+1/0) is shallow: no deeper state of its electron was found, and a hydrogen-like model with a calculated band mass of 0.23 free-electron masses binds it by under 0.01 eV. No negative state was found to be stable in the gap.", "Counting from the valence-band top, the study from r²SCAN's energies, in the same gap, has (+1/0) shallow, under 0.01 eV from the conduction-band bottom by a hydrogen-like model.", "At a charge of +1, it has 6 N at 2.29 to 2.33 Å, where Sc had 6 N at 2.36 Å.", "In HSE06 some of the charge is in a band at a charge of 0, so that state is left out.", "Where Zr has a partly filled d or f shell, its levels are less sure, since its structures and spins come from semilocal functionals, and a hybrid too can misplace such a shell. At a charge of −1 the extra electrons spread widely from each of the search's usual starting structures that settled in PBEsol, whose conduction band lies too low. So four distorted starting structures were relaxed again at a k-point where that band lies 0.83 eV higher. None gave a settled structure with those electrons localised in the gap. A DX centre isn't ruled out.", "These further numbers aren't settled. A state at a charge of 0 isn't counted, since some of the charge is in a band. If it is counted, then by HSE06's own states, at +1 and 0, (+1/0) lies 0.42 eV inside the conduction band. The energy of so spread an electron depends on the cell. At its one k-point, the perfect crystal's lowest empty level lies 0.65 eV above the conduction-band bottom, and the electron gains up to 0.15 eV by exchange with itself.", "The remaining notes are on the crystal's structure and ground state.", "At its size, the gap in r²SCAN is typically 20 to 40% too narrow, by our tests, and can be under half the real one."], "on_the_method": {"known_error": "Twenty donors' levels were 0.13 eV from measured ones on average, but the eight deeper than 0.1 eV were 0.3 off and the worst 1.2."}}, "run_times": {"this_property": ["Our DFT code, r²SCAN single point (12 atoms, 4×4×4 k-mesh): 7 s on 4 vCPUs (AMD EPYC).", "Our DFT code, HSE06 single point with band energies (12 atoms, 100 k-points, bands at 5 k-points): 63 s on 16 vCPUs (AMD EPYC).", "Our DFT code, r²SCAN single point with band energies (12 atoms, 5×5×5 k-mesh, bands at 4 k-points): 13 s on 4 vCPUs (AMD EPYC).", "Our DFT code, r²SCAN DFPT Γ-point phonons, permittivity and Born charges with their ground state (12 atoms, 135 k-points, 525-point k-mesh for the density and further k-points of its own for the field's response): 1.7 min on 16 vCPUs (AMD EPYC).", "pydefect, finite-size charge corrections, 10 runs: 2 to 3 s each on 4 vCPUs (Intel Xeon), summing to 21 s.", "Its runs, timed or not, include those on the perfect crystal, and the semilocal search for the defect's structures."]}}